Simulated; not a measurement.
{"formula": "Mn2Fe", "space_group": "C2/c", "property": "electric field gradients and quadrupole couplings", "method": {"name": "r²SCAN", "program": "dft", "known_error": "In our tests on 74 crystals, none a known magnet or with a U, 83 quadrupole couplings lay typically 10% from the measured ones, but small ones can be far off, and in four salts with nearly degenerate d orbitals Fe's Mössbauer splittings were mostly 1.6 to 3 times too large."}, "notes": ["The gradients are for atoms at rest. Vzz is the tensor's principal value of largest size. A coupling is the size of eQVzz/h, for the isotope's tabulated quadrupole moment Q (Stone, IAEA, INDC(NDS)-0833, 2021).", "The remaining notes are on the crystal's structure and ground state.", "r²SCAN puts the magnetic metals Cr, Fe and Co too low in energy beside many of their compounds, so one that has been made can seem unstable, most of all where that element is among its competing phases.", "r²SCAN can give a metal moments that are too large, or that the real one lacks, and can choose the wrong order.", "r²SCAN's large moments on Mn made several metals' volumes over 5% too large in our tests."], "caution": "Some of these results are doubtful; see the notes after them.", "structure": {"cell": {"a": 7.988, "b": 4.529, "c": 5.03, "beta": 121.46}, "sites": [["Mn", "8f", 0.1669, 0.0885, 0.252], ["Fe", "4e", 0, 0.579, 0.25]], "relaxed_in": "r²SCAN", "starting_structure": "a calculated one from the Alexandria database"}, "values": {"sites": {"Mn": {"Vzz_1e21_V_per_m2": -1.74, "asymmetry": 0.26, "isotope": "55Mn", "quadrupole_coupling_size_MHz": 13.9, "highest_NQR_line_MHz": 4.1}, "Fe": {"Vzz_1e21_V_per_m2": 1.81, "asymmetry": 0.04}}}, "ground_state": {"method": "r²SCAN", "program": "dft", "energy_above_hull_meV_per_atom": 133, "magnetic_order": "antiferromagnetic"}, "notes_on_the_results": {"notes": ["By Löwdin's projections, Mn's d orbitals hold 5.66 electrons, and dxy + dx²−y² − (dxz + dyz)/2 − dz² is −0.01, with z along the axis of Vzz. These counts move charge from anions to cations, so they compare only between sites with like neighbours, and to about 0.03 electron. A positive imbalance makes Vzz more positive, but uneven p orbitals, which aren't counted, often outweigh it.", "At Fe, a coarser mesh of k-points may change the gradient by up to a quarter, or by 0.04 × 10²¹ V/m² where it is small.", "The gradients are those of the magnetic state, whose order, uneven filling of the orbitals or slight distortion can give a site a gradient or an asymmetry that the structure's symmetry forbids. Where it makes a site's atoms differ, the largest is given. Vzz runs from −1.74 to −0.99 at Mn. An NQR line leaves out the hyperfine field of that order, which would split it.", "The remaining notes are on the crystal's structure and ground state.", "Another structure of this formula, one from Alexandria in space group I4/mmm, lies 83 meV per atom below the crystal.", "In its magnetic order, a distortion strains the crystal by up to 2.4% and shifts atoms by up to 0.05 Å, which is averaged out in the structure that is given."]}, "run_times": {"this_property": ["r²SCAN single point with electric field gradients, 2 runs (12 atoms, spin-polarised): 66 s (560 k-points) and 1.9 min (1,232 k-points) on 16 vCPUs (AMD EPYC).", "r²SCAN single point (12 atoms, 576 k-points, spin-polarised): 91 s on 16 vCPUs (AMD EPYC).", "Together these used 72 vCPU-minutes."]}}